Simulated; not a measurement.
{"formula": "Zr2CuGe4", "space_group": "Cmcm", "property": "electric field gradients and quadrupole couplings", "method": {"name": "r²SCAN", "program": "dft", "known_error": "In our tests on 74 crystals, 83 quadrupole couplings of various elements lay typically 10% from the measured ones, and within 25% four times in five, though small ones can be far off."}, "notes": ["The gradients are for atoms at rest. Vzz is the tensor's principal value of largest size. A coupling is the size of eQVzz/h, for the isotope's tabulated quadrupole moment Q (Stone, IAEA, INDC(NDS)-0833, 2021). A site's number counts its element's sites in the structure's order."], "structure": {"cell": {"a": 3.798, "b": 33.625, "c": 3.776}, "sites": [["Zr", "4c", 0, 0.0479, 0.25], ["Zr", "4c", 0, 0.322, 0.25], ["Cu", "4c", 0, 0.7499, 0.25], ["Ge", "4c", 0, 0.2035, 0.25], ["Ge", "4c", 0, 0.4737, 0.25], ["Ge", "4c", 0, 0.6133, 0.25], ["Ge", "4c", 0, 0.8864, 0.25]], "relaxed_in": "r²SCAN", "starting_structure": "a calculated one from the Materials Project"}, "values": {"sites": {"Zr1": {"Vzz_1e21_V_per_m2": -1.34, "asymmetry": 0.31, "isotope": "91Zr", "quadrupole_coupling_size_MHz": 5.7, "highest_NQR_line_MHz": 1.68}, "Zr2": {"Vzz_1e21_V_per_m2": 0.2, "asymmetry": 0.32, "isotope": "91Zr", "quadrupole_coupling_size_MHz": 0.831, "highest_NQR_line_MHz": 0.244}, "Cu": {"Vzz_1e21_V_per_m2": 1.33, "asymmetry": 0.01, "Vzz_axis": "along b", "isotope": "63Cu", "quadrupole_coupling_size_MHz": 7.07, "highest_NQR_line_MHz": 3.54}, "Ge1": {"Vzz_1e21_V_per_m2": 9.03, "asymmetry": 0.02, "isotope": "73Ge", "quadrupole_coupling_size_MHz": 42.8, "highest_NQR_line_MHz": 7.14}, "Ge2": {"Vzz_1e21_V_per_m2": 13.5, "asymmetry": 0.51, "isotope": "73Ge", "quadrupole_coupling_size_MHz": 64.1, "highest_NQR_line_MHz": 10.5}, "Ge3": {"Vzz_1e21_V_per_m2": -13.3, "asymmetry": 0.09, "isotope": "73Ge", "quadrupole_coupling_size_MHz": 62.9, "highest_NQR_line_MHz": 10.5}, "Ge4": {"Vzz_1e21_V_per_m2": -13.4, "asymmetry": 0.13, "isotope": "73Ge", "quadrupole_coupling_size_MHz": 63.5, "highest_NQR_line_MHz": 10.6}}}, "ground_state": {"method": "r²SCAN", "program": "dft", "energy_above_hull_meV_per_atom": 0, "magnetic_order": "none"}, "notes_on_the_results": {"notes": ["By Löwdin's projections, Cu's d orbitals hold 9.70 electrons, and dxy + dx²−y² − (dxz + dyz)/2 − dz² is +0.03, with z along the axis of Vzz. These counts move charge from anions to cations, so they compare only between sites with like neighbours, and to about 0.03 electron. A positive imbalance makes Vzz more positive, but uneven p orbitals, which aren't counted, often outweigh it.", "At Zr1, Zr2, Ge1, Ge2, Ge3 and Ge4, a coarser mesh of k-points may change the gradient by up to a quarter, or by 0.04 × 10²¹ V/m² where it is small."]}, "run_times": {"this_property": ["r²SCAN single point with electric field gradients, 2 runs (14 atoms): 15 s (400 k-points) and 17 s (784 k-points) on 16 vCPUs (AMD EPYC).", "r²SCAN single point (14 atoms, 400 k-points): 24 s on 16 vCPUs (AMD EPYC).", "Together these used 15 vCPU-minutes."]}}